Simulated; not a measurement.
{"fragment": "CHC(CH)O", "formula": "C3H2O", "face": "RuAl(110)", "about": "Part of a network of reactions for the thermal atomic layer deposition of RuAl on itself. The slab was cut from the crystal at rev-vdW-DF2's lattice (a = 2.993 Å), and is 6.3 Å thick, with its lowest 50% of atoms held and Al and Ru outermost. In rev-vdW-DF2 its surface energy is 42% above that of the lowest face that was tried, (100), at chemical potentials midway between those of the film's equilibria with its two neighbouring solids. In rev-vdW-DF2's tests of this slab with Cl, CO and an adatom, a finer k-mesh than the energies' moved an energy of adsorption by up to 0.007 eV (0.4%), a wider cell (where the site was the same) by 0.01 eV (0.6%), and more held layers by 0.05 eV (2.7%), where the percentages are of those energies' mean size. The clean slab has no moment in rev-vdW-DF2, but r²SCAN+rVV10 has a magnetic state that is 1 meV an atom lower, which isn't used.", "method": "Plane-wave PAW DFT. rev-vdW-DF2 made the structures and vibrations, from starts that learned potentials proposed, and r²SCAN+rVV10, optB88-vdW and RPBE are single points on those structures. optB88-vdW is close kin to rev-vdW-DF2, so their agreement shows little, and RPBE has no dispersion, so it binds large fragments too weakly. A star marks what is adsorbed. Each fragment is alone in its cell on a clean face, where a film that grows is crowded and rough. Energies are electronic, with no zero-point energy unless they say so. The slab is Al32Ru32, with its lowest 32 atoms held, in a cell of 1.01 nm² by 22.5 Å, with a dipole correction. Its k-mesh is 2×2 shifted for structures and 3×3 for energies, which are extrapolated from a Gaussian smearing of 0.2 eV. Each energy had a search for lower electronic states. rev-vdW-DF2's also tested for a magnet, and the other methods have spin only where it found one. Free molecules and solids were relaxed in rev-vdW-DF2 too, in cells and meshes of their own, and each method has one cutoff for them and the slab. Atoms count as bonded within 1.22 times the sum of their covalent radii plus 0.1 Å, and hollows of different stacking aren't told apart. Wavenumbers are with the slab held still, so by the reduced mass the stretch of a bond to one of its atoms is too low, by up to about half where that atom is much the lighter.", "search": "The learned potential PET-MAD relaxed 112 starts, which were made by docking it at random sites. It then tried 64 changes to the lowest. Another learned potential relaxed 144 more starts. DFT relaxed 4 of the proposed structures.", "known_errors": ["Against 9 binding energies of H, O and small molecules on Ru, Rh and Ir, derived from measurements, the mean absolute error was 0.33 eV (29% of the mean size) in rev-vdW-DF2, 0.49 (43%) in r²SCAN+rVV10, 0.33 (29%) in optB88-vdW and 0.29 (25%) in RPBE. In rev-vdW-DF2, all of them were too strong. RPBE's error is mostly that of NH₃ and two alkanes, which it binds too weakly or not at all. In rev-vdW-DF2, 7 differences between them of over 0.2 eV (0.61 on average) were 25% off, and 100% had the right sign. So rev-vdW-DF2 missed our pass mark (0.2 eV and 25%, with differences under 50% off and 85% right in sign). Trends between faces are barely tested. No measured case had a halogen, a precursor or a large ligand, or was on Mo or a compound.", "A random 75 early fragments were searched again, about three times as hard and from another seed. In rev-vdW-DF2 that found a state over 0.1 eV lower (3% of a mean formation energy) in 6 of them, by at most 0.8 eV. The larger ones among them had had about 50 to 65 starts on PET-MAD, where later ones have 112."], "first_starts_that_became_something_else_on_PET-MAD": {"CHCCH* + O*": 2, "CHCHCO*": 1, "cyclo[C(O)CHCH]*": 1}, "formation_energy_eV": {"reaction": "3 CH4(g) + H2O(g) → CHC(CH)O* + 6 H2(g)", "rev-vdW-DF2": 3.62, "r²SCAN+rVV10": 3.91, "optB88-vdW": 3.66, "RPBE": 4.78, "range": "1.16 eV, 29% of their mean size (0.29 eV without RPBE)", "signs": "agree"}, "in_rev-vdW-DF2": {"bonded": "C to 1 Al and 2 Ru (×2); C to 1 Al", "bonds_to_the_slab_Å": {"C1–Al(s)": [2.13], "C1–Ru(s)": [2.13, 2.13], "C3–Al(s)": [2.38], "C4–Al(s)": [2.12], "C4–Ru(s)": [2.13, 2.13]}, "own_bonds_Å": {"C1–H2": 1.1, "C1–C3": 1.54, "C3–C4": 1.55, "C4–H5": 1.1, "C3–O6": 1.22}, "bader_charge_e": -1.35, "bader_charges_e": {"C1": -0.68, "H2": 0.08, "C3": 0.9, "C4": -0.69, "H5": 0.08, "O6": -1.05}, "work_function_eV": {"clean": 4.91, "with_it": 5.45}, "d_band_centre_of_the_bonded_atoms_when_clean_eV": -0.83, "largest_move_of_a_slab_atom_Å": 0.22, "wavenumbers_cm-1": "73 164 289 301 306 380 524 557 573 645 699 722 802 1087 1089 1622 2932 2933", "poses_and_their_eV_above_it_on_the_structures_mesh": [["C to 1 Al and 2 Ru (×2); C to 1 Al", 0.0], ["C to 2 Ru (×2); C to 1 Ru; O to 2 Al", 0.19], ["C to 2 Ru; C to 1 Al and 1 Ru (×2); O to 1 Al and 1 Ru", 0.21], ["C to 2 Ru; C to 1 Al and 1 Ru; C to 1 Al and 2 Ru; O to 1 Al and 1 Ru", 0.38]], "structure_Å": "C1 0.00 0.00 1.42; H2 0.62 -0.44 2.22; C3 -1.10 0.79 2.16; C4 -2.21 1.57 1.42; H5 -2.84 2.00 2.22; O6 -1.09 0.80 3.38; Al(s) -1.11 0.78 -0.22; Ru(s) 1.44 0.79 0.07; Ru(s) -0.27 -1.63 0.07; Ru(s) -3.66 0.77 0.07; Ru(s) -1.96 3.19 0.07"}, "run_times": ["a search for a fragment's poses with the learned potential PET-MAD (70 atoms): 516 s on 16 vCPUs (Intel Xeon).", "relaxations with a learned potential, and not DFT (70 atoms): 21 s on one shared H100.", "rev-vdW-DF2 relaxation of a slab, 5 runs (64 to 70 atoms): 22 to 162 s each on 16 vCPUs (AMD EPYC, Intel Xeon).", "rev-vdW-DF2 single point on a slab, with a search for lower electronic states, 3 runs (64 to 70 atoms): 40 to 566 s each on 16 vCPUs (AMD EPYC, Intel Xeon).", "r²SCAN+rVV10 single point on a slab, with a search for lower electronic states, 2 runs (64 to 70 atoms): 60 to 97 s each on 16 vCPUs (AMD EPYC).", "optB88-vdW single point on a slab, with a search for lower electronic states, 2 runs (64 to 70 atoms): 51 to 61 s each on 16 vCPUs (AMD EPYC, Intel Xeon).", "RPBE single point on a slab, with a search for lower electronic states, 2 runs (64 to 70 atoms): 22 to 32 s each on 16 vCPUs (Intel Xeon).", "rev-vdW-DF2 force constants of an adsorbate by finite differences in the DFT code (70 atoms): 340 s on 16 vCPUs (AMD EPYC)."]}